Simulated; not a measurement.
{"formula": "CsN3O4", "space_group": "Pca2_1", "property": "effective masses", "method": {"name": "r²SCAN without spin–orbit coupling or phonons, as the bare bands' conductivity masses, averaged over each edge's carriers at 300 K", "program": "The DFT code and BoltzTraP2 26.3.1"}, "notes": ["A carrier's mass is the harmonic mean over directions.", "The distance to the next band is the least at one k-point, among the states within 0.1 eV of the edge.", "A density-of-states mass gives the effective density of states at 300 K, and can lie under the conductivity mass where a band isn't parabolic.", "Values are capped at 50 mₑ. A heavier mass is only rough, and the interpolation's noise can make it far too light.", "Coordinates of k are in the reciprocal axes of the conventional cell.", "The remaining notes are on the crystal's structure and ground state.", "The gap in r²SCAN is typically 20 to 30% too narrow, by our tests."], "caution": "Some of these results are doubtful; see the notes after them.", "values": {"electron_mass_mₑ": 34, "electron_masses_by_direction_mₑ": {"along b": 24, "along c": 27, "along a": "over 50"}, "electron_density_of_states_mass_mₑ": 22, "effective_density_of_conduction_states_at_300_K_per_cm3": 2.6e+21, "conduction_bottom_at": "Γ", "distance_to_the_next_conduction_band_eV": 0.0, "hole_mass_mₑ": 36, "hole_masses_by_direction_mₑ": {"along c": 14, "along b": "over 50", "along a": "over 50"}, "hole_density_of_states_mass_mₑ": 19, "effective_density_of_valence_states_at_300_K_per_cm3": 2e+21, "valence_top_at": "Γ", "distance_to_the_next_valence_band_eV": 0.0}, "structure": {"cell": {"a": 14.88, "b": 7.783, "c": 9.088}, "sites": [["Cs", "4a", 0.0396, 0.0737, 0], ["Cs", "4a", 0.1555, 0.4274, 0.4021], ["N", "4a", 0.0616, 0.6581, 0.9045], ["N", "4a", 0.089, 0.5894, 0.774], ["N", "4a", 0.1089, 0.604, 0.0256], ["N", "4a", 0.1993, 0.0715, 0.6844], ["N", "4a", 0.199, 0.9392, 0.3413], ["N", "4a", 0.2138, 0.9566, 0.7959], ["O", "4a", 0.0327, 0.609, 0.6741], ["O", "4a", 0.1022, 0.7022, 0.1317], ["O", "4a", 0.1184, 0.1093, 0.671], ["O", "4a", 0.1377, 0.0394, 0.309], ["O", "4a", 0.1475, 0.4643, 0.0322], ["O", "4a", 0.1631, 0.525, 0.7527], ["O", "4a", 0.1883, 0.8188, 0.4278], ["O", "4a", 0.2428, 0.1269, 0.1005]], "relaxed_in": "r²SCAN", "starting_structure": "a measured one from the Crystallography Open Database"}, "ground_state": {"method": "r²SCAN", "program": "dft", "energy_above_hull_meV_per_atom": 248, "magnetic_order": "none"}, "notes_on_the_results": {"notes": ["Electrons, whose edge lies at Γ: 24.4 mₑ along b, 26.8 along c and 110 along a, with a harmonic mean of 34.3. Their density-of-states mass, with all bands and valleys, is 21.9 mₑ. At the edge's own wavevector, the next band lies 0.03 eV higher. Among the states within 0.1 eV of the edge, that vertical distance falls to zero.", "Holes, whose edge lies at Γ: 14.5 mₑ along c, 100 along b and 210 along a, with a harmonic mean of 36.0. Their density-of-states mass, with all bands and valleys, is 18.7 mₑ. Two bands meet at the edge, to within 5 meV.", "HSE06 puts the conduction bottom at zone-boundary point k = (0, 0.5, 0), so the electrons' masses may differ from these.", "HSE06 puts the valence top at zone-boundary point k = (0, 0.5, 0), so the holes' masses may differ from these.", "The interpolation failed our checks on a uniform k-mesh of 48 points, so these masses are from one of 144, with any finer points near the band edges."], "on_the_method": {"known_error": "We have no test on bands as narrow as its electrons' and holes', whose masses depend strongly on the functional, and whose real carriers often hop as small polarons."}}, "run_times": {"this_property": ["r²SCAN single point with band energies, 11 runs (64 atoms, 12 k-points): from 12 s (bands at 2 k-points) to 6.8 min (bands at 320 k-points) on 16 vCPUs (AMD EPYC), summing to 38 min.", "BoltzTraP2, band interpolation and Boltzmann transport, 2 runs (64 atoms, 24 bands): 4 s (73 irreducible k-points) and 5 s (422 irreducible k-points) on 4 vCPUs (AMD EPYC).", "Together these used 10 vCPU-hours."]}}